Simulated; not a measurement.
{"formula": "MnRhBi3", "space_group": "Cmmm", "property": "electric field gradients and quadrupole couplings", "method": {"name": "r²SCAN+rVV10", "program": "dft", "known_error": "In our tests on 74 crystals, none a known magnet or with a U, 83 quadrupole couplings lay typically 10% from the measured ones, but small ones can be far off, and in four salts with nearly degenerate d orbitals Fe's Mössbauer splittings were mostly 1.6 to 3 times too large."}, "notes": ["The gradients are for atoms at rest. Vzz is the tensor's principal value of largest size. A coupling is the size of eQVzz/h, for the isotope's tabulated quadrupole moment Q (Stone, IAEA, INDC(NDS)-0833, 2021, and for Bi arXiv:2503.19488). A site's number counts its element's sites in the structure's order. The gradients are calculated with harder PAW data than usual, which can change the gradients at elements other than Bi by about a tenth.", "Spin–orbit coupling is left out, which can move the gradients at and beside Bi. In our tests it moved some heavy elements' by next to nothing, and Bi's in Bi₂Se₃ by over half.", "The gradients are those of the magnetic state, whose order, uneven filling of the orbitals or slight distortion can give a site a gradient or an asymmetry that the structure's symmetry forbids. Where it makes a site's atoms differ, the largest is given. An NQR line leaves out the hyperfine field of that order, which would split it.", "The remaining notes are on the crystal's structure and ground state.", "r²SCAN+rVV10 can give a metal moments that are too large, or that the real one lacks, and can choose the wrong order."], "caution": "Some of these results are doubtful; see the notes after them.", "structure": {"cell": {"a": 8.857, "b": 13.764, "c": 4.106}, "sites": [["Mn", "2a", 0, 0, 0], ["Mn", "2c", 0.5, 0, 0.5], ["Rh", "4g", 0.3011, 0, 0], ["Bi", "4i", 0, 0.3412, 0], ["Bi", "8q", 0.1918, 0.1219, 0.5]], "relaxed_in": "r²SCAN+rVV10", "starting_structure": "a calculated one from the Open Quantum Materials Database"}, "values": {"sites": {"Mn1": {"Vzz_1e21_V_per_m2": -8.48, "asymmetry": 0.44, "isotope": "55Mn", "quadrupole_coupling_size_MHz": 67.7, "highest_NQR_line_MHz": 19.6}, "Mn2": {"Vzz_1e21_V_per_m2": 5.67, "asymmetry": 0.77, "isotope": "55Mn", "quadrupole_coupling_size_MHz": 45.3, "highest_NQR_line_MHz": 12.4}, "Rh": {"Vzz_1e21_V_per_m2": 4.97, "asymmetry": 0.72}, "Bi1": {"Vzz_1e21_V_per_m2": -46.3, "asymmetry": 0.57, "Vzz_axis": "along b", "isotope": "209Bi", "quadrupole_coupling_size_MHz": 472, "highest_NQR_line_MHz": 76.6}, "Bi2": {"Vzz_1e21_V_per_m2": 21.9, "asymmetry": 0.55, "Vzz_axis": "at 73° to its shortest bond (to Rh)", "isotope": "209Bi", "quadrupole_coupling_size_MHz": 223, "highest_NQR_line_MHz": 36.3}}}, "ground_state": {"method": "r²SCAN+rVV10", "program": "dft", "energy_above_hull_meV_per_atom": 22, "magnetic_order": "antiferromagnetic"}, "notes_on_the_results": {"notes": ["By Löwdin's projections, Bi1's p orbital along the axis of Vzz holds 1.23 electrons, and the two across it 1.00 each on average; Bi2's p orbital along the axis of Vzz holds 1.06 electrons, and the two across it 1.11 each on average. These counts move charge from anions to cations, so they compare only between sites with like neighbours, and to about 0.03 electron. In our tests such counts followed large changes of a gradient, but not always those of about 10%.", "At Mn1, Mn2 and Rh, a coarser mesh of k-points may change the gradient by up to a quarter, or by 0.04 × 10²¹ V/m² where it is small.", "The remaining notes are on the crystal's structure and ground state.", "In its magnetic order, a distortion shifts atoms by up to 0.03 Å, which is averaged out in the structure that is given."]}, "run_times": {"this_property": ["r²SCAN+rVV10 single point with electric field gradients, 2 runs (20 atoms, spin-polarised, 800 eV cutoff): 4.8 min (180 k-points) and 16 min (384 k-points) on 16 vCPUs (AMD EPYC).", "r²SCAN+rVV10 single point (20 atoms, 180 k-points, spin-polarised): 91 s on 16 vCPUs (AMD EPYC).", "Together these used 6.0 vCPU-hours."]}}